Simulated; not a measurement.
{"formula": "Pd12CuB4", "space_group": "Im-3", "property": "electric field gradients and quadrupole couplings", "method": {"name": "r²SCAN", "program": "our DFT code", "known_error": "In our tests on 74 crystals, 83 quadrupole couplings of various elements lay typically 10% from the measured ones, and within 25% four times in five, though small ones can be far off."}, "notes": ["The gradients are for atoms at rest. Vzz is the tensor's principal value of largest size. A coupling is the size of eQVzz/h, for the isotope's tabulated quadrupole moment Q (Stone, IAEA, INDC(NDS)-0833, 2021).", "The gradient at Pd is what is left of large parts that cancel. In our repeats of gradients over 0.3 × 10²¹ V/m² that passed our other checks, our DFT code's and VASP's sizes differed by over a quarter at 3 of 36 sites of Pd and 12 of 55 of Pt."], "caution": "Some of these results are doubtful; see the notes after them.", "values": {"sites": {"Pd": {"Vzz_1e21_V_per_m2": 3.61, "asymmetry": 0.73, "isotope": "105Pd", "quadrupole_coupling_size_MHz": 57.7, "highest_NQR_line_MHz": 15.9}, "Cu": {"Vzz_1e21_V_per_m2": 0.0}, "B": {"Vzz_1e21_V_per_m2": 0.11, "asymmetry": 0.0, "Vzz_axis": "along ⟨111⟩", "isotope": "11B", "quadrupole_coupling_size_MHz": 0.11, "highest_NQR_line_MHz": 0.055}}}, "structure": {"cell": {"a": 7.74}, "sites": [["Pd", "24g", 0, 0.1747, 0.3153], ["Cu", "2a", 0, 0, 0], ["B", "8c", 0.25, 0.25, 0.25]], "relaxed_in": "r²SCAN", "starting_structure": "a calculated one from the Alexandria database"}, "ground_state": {"method": "r²SCAN", "program": "our DFT code", "energy_above_hull_meV_per_atom": 68, "magnetic_order": "none"}, "notes_on_the_results": {"notes": ["Among the atoms of B, Vzz lies along 4 different directions.", "By Löwdin's projections, B's p orbital along the axis of Vzz holds 0.81 electrons, and the two across it 0.83 each on average. These counts move charge from anions to cations, so they compare only between sites with like neighbours, and to about 0.03 electron. In our tests an imbalance of under 0.2 electron followed the gradient poorly.", "At Pd, a coarser mesh of k-points may change the gradient by up to a quarter, or by 0.04 × 10²¹ V/m² where it is small."]}, "run_times": {"this_property": ["Our DFT code, r²SCAN single point with electric field gradients (17 atoms, 864 k-points): 12 s on 16 vCPUs (Intel Xeon).", "Our DFT code, r²SCAN single point with electric field gradients (17 atoms, 8×8×8 k-mesh): 17 s on 4 vCPUs (Intel Xeon).", "Our DFT code, r²SCAN single point (17 atoms, 8×8×8 k-mesh): 25 s on 4 vCPUs (Intel Xeon).", "Together these used 6.0 vCPU-minutes."]}}